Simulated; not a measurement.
{"subject": "Segregation of P in place of Mo to the coincidence interface of tetragonal MoSi2(110) with Ti-terminated TiN(111)", "series": ["Guests in place of Mo at the coincidence interface of tetragonal MoSi2(110) with Ti-terminated TiN(111), in which the guest changes", "P in place of Mo at the interfaces of MoSi2 (C11b), in which the other material or the faces that meet changes"], "method": "Plane-wave PAW r²SCAN, at a cutoff of 510 eV, with no spin–orbit coupling, zero-point energy or entropy. The periodic cell has 135 sites and one guest for every 0.71 nm² of the interface, 9.0 Å from its images. Its size is fixed, and its second interface, whose atoms are held, is 13.6 Å away across the MoSi2. The learned potential PET-MAD proposed forms at the interface from 38 starts. r²SCAN relaxed 4 of those forms, mostly the likeliest to be lowest. The perfect crystal, in a cell of 81 sites, was searched likewise. Throughout, the perfect crystal included, the guest replaces one Mo atom. It may prefer another sort of site, which isn't compared here. A guest beside a vacancy wasn't tried, and a large one may lie lower there. Nor was it tried on the sites of the TiN or inside that, where it may lie lower. Relaxations ran to 0.015 eV/Å, looser than the program's default, on 6 k-points with a Gaussian smearing of 0.25 eV. Each energy is a single point on 35 k-points, at a smearing of 0.15 eV, with a search for lower electronic states, extrapolated to no smearing. In those the program solves a few k-points and interpolates to the rest, which isn't its default, and the search's trials take a coarser mesh. The other cells' meshes are about as dense. The other methods are such single points on r²SCAN's lowest structures, scaled to their own volume of MoSi2: PBEsol (480 eV, lengths × 0.9978) and RPBE (480 eV, lengths × 1.0101). Neighbours are an element's atoms up to 1.25 times as far as its nearest. A segregation energy is a form's energy less that of the guest's lowest form in the perfect crystal, so a negative one means that the interface binds it. The perfect crystal's lowest form was also relaxed in r²SCAN in a cell of 432 sites. That changes its lowest energy by -0.09 eV in r²SCAN, -0.07 eV in PBEsol and -0.07 eV in RPBE, and the segregation energies count from there. Whether the guest would dissolve or precipitate isn't tested.", "known_errors": "In our tests on 6 cases at interfaces, twice the area moved the lowest segregation energy by 0.04 eV on average (8% of the mean size, and at most 0.11 eV), and the change in the work of separation by 0.07 eV on average (8% of the mean size, and at most 0.18 eV). Harder searches on other potentials found a form over 0.05 eV lower, in the bulk or at the interface, in none of 20 random cases, and on the faces in 4 of 20. None of those tests had a compound wire or SiO2. In MoSi2 and WSi2 a defect's energy can converge slowly with the cell's size. So a weak binding's sign may differ at a lower coverage. ", "lab_check": "Too few measurements could be compared to pass or fail our segregation energies at interfaces. Against the only one, a loosely measured enthalpy at Al's interface with Al₂O₃, r²SCAN bound the guest too weakly, by 57% of the measured size.", "clean_interface": {"method": "r²SCAN", "surface_cells_of_wire_and_partner": [4, 9], "angle_between_their_shortest_lattice_vectors_deg": 0.1, "wire_strain_percent": 0, "partner_principal_strains_percent": [0.9, 0.6], "wire_thickness_A": 13.6, "partner_thickness_A": 9.6, "wire_atoms_in_a_full_layer": 12, "wire_atoms_added_at_the_interface": 0, "wires_outer_layers": [{"atoms": 12, "spacing_from_the_partners_first_layer_A": 2.34}], "pairs_across_the_interface": {"Mo-N": {"shortest_A": 3.6}, "Mo-Ti": {"shortest_A": 2.52, "within_3.77_A": {"pairs_per_nm2": 24.0, "mean_A": 3.26}}, "Si-N": {"shortest_A": 3.49}, "Si-Ti": {"shortest_A": 2.47, "within_3.25_A": {"pairs_per_nm2": 19.8, "mean_A": 2.66}}}, "work_of_separation_J_m2": 4.33, "work_of_parting_one_layer_within_the_wire_J_m2": 3.93, "found_by": "learned potentials' searches over translations and the number of the wire's formula units, with the lowest forms relaxed in r²SCAN. The orientation and termination were chosen, and the interface was kept sharp."}, "in_the_perfect_crystal": [{"form": "in place of Mo", "r²SCAN": {"site_without_the_guest": {"neighbours": "10 Si at a mean 2.60 Å and 4 Mo at a mean 3.20 Å", "Voronoi_volume_A3": 13.3}, "guest_off_that_site_A": 0.73, "guest_to_neighbours_A": {"Si": [2.26, 2.26, 2.3, 2.69, 2.69], "Mo": [2.69, 3.33, 3.33]}, "guest_Voronoi_volume_A3": 13.8, "largest_move_of_the_host_A": 0.18, "guest_Bader_charge_e": -1.48, "guest_Hirshfeld_moment_muB": 0.0}, "PBEsol": {"guest_Hirshfeld_moment_muB": 0.0}, "RPBE": {"guest_Hirshfeld_moment_muB": 0.0}}], "at_the_interface": [{"form": "in place of Mo, 1.1 Å from the plane (the roomiest site)", "such_places_per_nm2": 1.41, "r²SCAN": {"site_without_the_guest": {"neighbours": "1 Ti at a mean 2.52 Å, 8 Si at a mean 2.64 Å and 2 Mo at a mean 3.20 Å", "Voronoi_volume_A3": 14.4}, "guest_off_that_site_A": 0.54, "guest_to_neighbours_A": {"Si": [2.28, 2.37, 2.72, 2.82, 2.82], "Ti": [2.66], "Mo": [2.81, 2.81]}, "guest_Voronoi_volume_A3": 14.7, "largest_move_of_the_host_A": 0.39, "guest_Bader_charge_e": -1.27, "guest_Hirshfeld_moment_muB": 0.0, "segregation_energy_eV": -3.91}, "PBEsol": {"guest_Hirshfeld_moment_muB": 0.0}, "RPBE": {"guest_Hirshfeld_moment_muB": 0.0}}, {"form": "in place of Mo, 0.6 Å from the plane", "such_places_per_nm2": 2.82, "r²SCAN": {"site_without_the_guest": {"neighbours": "8 Si at a mean 2.60 Å, 4 Ti at a mean 3.14 Å and 2 Mo at a mean 3.19 Å", "Voronoi_volume_A3": 14.0}, "guest_off_that_site_A": 0.96, "guest_to_neighbours_A": {"Si": [2.26, 2.32, 2.63], "Ti": [2.38, 2.46, 2.56]}, "guest_Voronoi_volume_A3": 14.2, "largest_move_of_the_host_A": 0.24, "guest_Bader_charge_e": -1.61, "guest_Hirshfeld_moment_muB": 0.0, "segregation_energy_eV": -2.7}}, {"form": "in place of Mo, 0.6 Å from the plane", "such_places_per_nm2": 1.41, "r²SCAN": {"site_without_the_guest": {"neighbours": "8 Si at a mean 2.58 Å, 4 Ti at a mean 3.17 Å and 2 Mo at a mean 3.15 Å", "Voronoi_volume_A3": 14.0}, "guest_off_that_site_A": 1.02, "guest_to_neighbours_A": {"Si": [2.21, 2.47, 2.47], "Ti": [2.4, 2.4, 2.55]}, "guest_Voronoi_volume_A3": 14.1, "largest_move_of_the_host_A": 0.3, "guest_Bader_charge_e": -1.58, "guest_Hirshfeld_moment_muB": 0.0, "segregation_energy_eV": -2.42}}, {"form": "in place of Mo, 2.7 Å from the plane (the tightest site)", "such_places_per_nm2": 1.41, "r²SCAN": {"site_without_the_guest": {"neighbours": "10 Si at a mean 2.60 Å and 4 Mo at a mean 3.19 Å", "Voronoi_volume_A3": 13.2}, "guest_off_that_site_A": 0.95, "guest_to_neighbours_A": {"Si": [2.22, 2.3, 2.32, 2.57, 2.57], "Mo": [2.67, 2.67]}, "guest_Voronoi_volume_A3": 13.7, "largest_move_of_the_host_A": 0.52, "guest_Bader_charge_e": -1.45, "guest_Hirshfeld_moment_muB": 0.0, "segregation_energy_eV": -0.5}}], "lowest_form": {"segregation_energy_eV": {"r²SCAN": -3.91, "PBEsol": -3.57, "RPBE": -3.4}, "agreement": "The methods agree on the sign. In r²SCAN, PBEsol and RPBE the interface binds the guest. They span 0.51 eV, or 13% of the largest."}, "cohesion": {"method": "The cell is parted between its two materials by 13 Å of vacuum, with a dipole correction, and relaxed. The change in the work of separation is the guest's energy on the faces less that in its lowest form at the interface (Rice and Wang's measure), so a positive one strengthens it and a negative one embrittles it. This is ideal brittle parting, with no plasticity, and it matters only as far as the guest gathers there. r²SCAN relaxed 3 forms on the faces, all but one from the potential. The two materials stay joined at the cell's second interface.", "lab_check": "This sort missed its lab check, of the sign of a guest's effect on adhesion. With the guest in the lowest form that counted on either face, r²SCAN (in some cases r²SCAN+rVV10) had the right sign in 12 of 13 cases where it lowers a measured adhesion, and in 6 of 11 where it raises one (3 of 11 before we found values on oxides' faces unsound, and stopped counting them). With the guest kept on the wire's face those were 9 of 13 and 9 of 11. Most of the measurements are loose, and a bare face can be far more reactive than a real one.", "doubts": ["Some of these results are doubtful; see the notes after them."], "with_the_guest_on_the_face_of_the_wire": {"form": "1.7 Å beyond the outermost plane of the face of MoSi2, with one Mo site left empty 3.2 Å away", "r²SCAN": {"site_without_the_guest": {"neighbours": "8 Si at a mean 2.59 Å and 2 Mo at a mean 3.15 Å"}, "guest_off_that_site_A": 3.2, "guest_to_neighbours_A": {"Si": [2.21, 2.21], "Mo": [2.65]}, "largest_move_of_the_host_A": 0.09, "guest_Bader_charge_e": -1.33, "guest_Hirshfeld_moment_muB": 0.0, "change_in_work_function_eV": 0.72, "segregation_energy_eV": -5.68}, "PBEsol": {"guest_Hirshfeld_moment_muB": 0.0}, "RPBE": {"guest_Hirshfeld_moment_muB": 0.0}, "change_in_work_of_separation_eV_per_guest": {"r²SCAN": -1.77, "PBEsol": -1.45, "RPBE": -1.73}, "at_this_coverage": {"r²SCAN": {"J_m2": -0.4, "percent_of_the_clean_work": -9.3}}, "agreement": "The methods agree on the sign. In r²SCAN, PBEsol and RPBE it lowers the work of this parting, which isn't the easiest. They span 0.32 eV, or 18% of the largest."}, "with_the_guest_on_the_face_of_the_other_material": {"form": "1.8 Å beyond the outermost plane of the face of TiN, with one Mo site left empty on the other face", "r²SCAN": {"site_without_the_guest": {"neighbours": "8 Si at a mean 2.59 Å and 2 Mo at a mean 3.15 Å"}, "guest_to_neighbours_A": {"Ti": [2.43, 2.44, 2.44]}, "largest_move_of_the_host_A": 0.06, "guest_Bader_charge_e": -1.33, "guest_Hirshfeld_moment_muB": 0.07, "change_in_work_function_eV": 0.29, "segregation_energy_eV": -6.45}, "PBEsol": {"guest_Hirshfeld_moment_muB": 0.0}, "RPBE": {"guest_Hirshfeld_moment_muB": 0.0}, "change_in_work_of_separation_eV_per_guest": {"r²SCAN": -2.54, "PBEsol": -2.24, "RPBE": -2.41}, "at_this_coverage": {"r²SCAN": {"J_m2": -0.57, "percent_of_the_clean_work": -13.3}}, "agreement": "The methods agree on the sign. In r²SCAN, PBEsol and RPBE it lowers the work of separation of the interface. They span 0.30 eV, or 12% of the largest."}, "notes_on_the_results": {"doubts": ["In r²SCAN, PBEsol and RPBE, on the faces, the cell without the guest is magnetic, and the guest can change its moments.", "The clean MoSi2 parts more easily within itself, so this isn't where the joint would break, and its own atoms may also gain by staying on the other face."]}}, "structure": {"about": "The lowest form at the interface, relaxed in r²SCAN, in Å, from the guest outwards. The interface is normal to z.", "cell": [[9.035, 0.0, 0.0], [4.496, 7.837, 0.0], [1.122, 0.65, 23.159]], "atoms": "P 0.00 0.00 0.00; Si 1.10 0.64 -1.90; Si -1.27 -0.74 -1.86; Ti -0.11 -0.06 2.65; Si 2.27 1.31 0.75; Mo 1.01 -1.98 -1.72; Mo -1.22 1.86 -1.72; Si -0.17 2.71 0.74; Si 2.27 -1.50 0.74; Si -0.06 -2.81 0.71; Si -2.47 1.35 0.71; Si -2.66 -1.54 0.83; Si 3.29 -0.71 -1.74; Si 1.02 3.21 -1.74; Si -1.23 -3.33 -1.72; Si -3.50 0.59 -1.72; Mo -0.10 -0.06 -4.01; Ti 2.88 -0.07 2.87; Ti 1.37 2.53 2.87; Ti 1.39 -2.66 2.90; Ti -1.61 2.53 2.90; Mo 3.27 1.89 -1.81; Ti -1.59 -2.66 2.87; Ti -3.10 -0.06 2.87; N 1.37 -0.92 3.98; N -0.11 1.64 3.98; Mo -3.46 -2.00 -1.77; N -1.58 -0.91 3.98; Mo 4.38 -0.05 0.46; Mo 2.13 3.83 0.46; Si 2.15 -1.37 -4.03; Si -0.12 2.55 -4.03; Si 2.18 1.26 -4.10; Si -0.09 -2.67 -4.02; Si -2.36 1.25 -4.02; Si -2.38 -1.38 -4.07; Si 4.42 2.56 0.26; N 2.89 1.67 4.00; N -0.10 -3.55 3.99; N -3.13 1.68 3.99; Ti 1.37 0.79 5.18; Si -4.68 -2.71 0.22; Ti -0.10 -1.78 5.18; Ti -1.60 0.80 5.18; Ti 4.37 2.53 2.75; Ti -4.60 -2.67 2.72; Mo -2.36 -3.97 -4.02; Mo -4.62 -0.07 -4.02; N -4.62 -0.95 3.98; N -3.12 -3.54 3.98; Ti 2.92 -1.82 5.19; Ti -0.12 3.44 5.19; Ti -3.13 -1.81 5.18; Si 1.02 0.59 -6.31; N -0.11 -0.06 6.45; Si -1.21 -0.70 -6.30; Si 4.39 2.54 -4.03; Si -4.59 -2.66 -4.02; Si 5.56 3.22 -1.81; Mo 1.03 -2.02 -6.28; Mo -1.24 1.90 -6.28; Ti 4.41 0.82 5.15; Ti 2.91 3.42 5.16; Si -5.78 -3.35 -1.83; N 1.38 2.55 6.42; N 2.90 -0.08 6.42; N -1.61 2.55 6.42; N 1.42 -2.67 6.42; N -1.62 -2.67 6.41; N -3.12 -0.08 6.41; Si 3.30 -0.70 -6.31; Si 1.03 3.21 -6.31; Si -1.23 -3.34 -6.31; Si -3.51 0.59 -6.31; Mo 3.28 1.90 -6.30; Mo -3.49 -2.02 -6.28; Mo 6.64 3.85 0.41; Ti 1.39 -0.93 7.71; Ti -0.12 1.67 7.71; Ti -1.60 -0.93 7.69; N -6.11 -3.54 3.98; N 4.40 2.55 6.39; Ti 2.88 1.67 7.62; N -4.62 -2.68 6.42; Ti -3.11 1.67 7.62; Ti -0.09 -3.53 7.62; Mo -0.09 -0.05 -8.54; Ti 5.88 3.41 5.16; Mo -6.87 -3.98 -4.02; Si -0.11 2.55 -8.58; Si 2.15 -1.37 -8.58; Si -2.38 -1.38 -8.52; Si 5.53 3.21 -6.30; Si 2.17 1.25 -8.63; Si -0.09 -2.67 -8.58; Si -2.36 1.25 -8.58; Ti -4.62 -0.94 7.66; Ti -3.11 -3.54 7.66; N 1.40 0.81 8.87; N -0.10 -1.81 8.87; N -1.62 0.81 8.87; Si -5.76 -3.33 -6.29; N -0.12 3.42 8.89; N 2.91 -1.80 8.89; N -3.12 -1.81 8.88; Mo -2.35 -3.98 -8.57; Mo -4.62 -0.05 -8.57; N 2.88 3.43 8.81; N 4.40 0.79 8.81; Si 4.40 2.55 -8.64; Si -4.59 -2.66 -8.51; Ti -0.09 -0.05 10.09; Ti -6.12 -3.55 7.67; Ti 1.42 2.55 10.03; Ti 2.92 -0.03 10.03; Ti -3.13 -0.04 9.98; Ti -1.60 -2.70 9.98; Ti -1.66 2.55 10.02; Ti 1.39 -2.70 10.02; Si -1.25 -0.72 -10.60; Si 0.99 0.57 -10.89; Mo -1.24 1.89 -10.78; Mo 1.02 -2.02 -10.78; Ti 4.40 2.55 9.79; N 5.92 3.43 8.81; Ti -4.63 -2.68 10.11; Si 0.97 3.27 -10.93; Si 3.32 -0.78 -10.93; Si -3.48 0.55 -10.90; Si -1.25 -3.30 -10.90; Mo -3.48 -2.01 -10.76; Mo 3.28 1.90 -10.85; Mo -6.88 -3.99 -8.53; Si -5.72 -3.32 -10.58; Si 5.60 3.25 -10.92"}, "run_times": ["relaxations with the learned potential PET-MAD, which propose the guest's sites, 3 runs (81 to 135 atoms): 71 to 144 s each on 16 vCPUs (AMD EPYC).", "r²SCAN relaxation, 11 runs (81 to 135 atoms): 45 to 434 s each on 8 vCPUs (AMD EPYC, Intel Xeon).", "r²SCAN single point, with a search for lower electronic states, in the DFT code, 4 runs (81 atoms): 231 to 382 s each on 8 vCPUs (AMD EPYC).", "PBEsol stresses of the perfect crystal, for its lattice, in the DFT code (3 atoms): 20 s on 16 vCPUs (AMD EPYC).", "PBEsol single point, with a search for lower electronic states, in the DFT code, 4 runs (81 atoms): 78 to 535 s each on 8 vCPUs (AMD EPYC, Intel Xeon).", "RPBE stresses of the perfect crystal, for its lattice, in the DFT code (3 atoms): 19 s on 16 vCPUs (AMD EPYC).", "RPBE single point, with a search for lower electronic states, in the DFT code, 4 runs (81 atoms): 99 to 211 s each on 8 vCPUs (AMD EPYC, Intel Xeon).", "r²SCAN single point, with a search for lower electronic states, in the DFT code, 7 runs (135 atoms): 33 to 144 s each on one H200.", "PBEsol single point, with a search for lower electronic states, in the DFT code, 4 runs (135 atoms): 19 to 54 s each on one H200.", "RPBE single point, with a search for lower electronic states, in the DFT code, 2 runs (135 atoms): 20 to 60 s each on one H200.", "RPBE single point, with a search for lower electronic states, in the DFT code, 5 runs (135 to 432 atoms): 19 to 55 s each on one H100.", "r²SCAN relaxation, 2 runs (135 atoms): 27 to 44 s each on one H200.", "r²SCAN relaxation, 2 runs (135 atoms): 989 to 1,165 s each on 16 vCPUs (AMD EPYC).", "r²SCAN relaxation, 2 runs (135 to 432 atoms): 14 to 41 s each on one H100.", "r²SCAN single point, with a search for lower electronic states, in the DFT code, 3 runs (135 to 432 atoms): 66 to 146 s each on one H100.", "PBEsol single point, with a search for lower electronic states, in the DFT code, 3 runs (135 to 432 atoms): 20 to 48 s each on one H100.", "rev-vdW-DF2 stresses of the perfect crystal, for its lattice, in the DFT code (3 atoms): 36 s on 16 vCPUs (Intel Xeon).", "rev-vdW-DF2 single point, with a search for lower electronic states, in the DFT code, 2 runs (81 atoms): 89 to 112 s each on 8 vCPUs (AMD EPYC).", "rev-vdW-DF2 single point, with a search for lower electronic states, in the DFT code, 2 runs (432 atoms): 25 to 34 s each on one H100."]}